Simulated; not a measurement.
{"formula": "BaAgBi", "space_group": "P6_3/mmc", "property": "electric field gradients and quadrupole couplings", "method": {"name": "r²SCAN+rVV10", "program": "dft", "known_error": "In our tests on 74 crystals, 83 quadrupole couplings of various elements lay typically 10% from the measured ones, and within 25% four times in five, though small ones can be far off."}, "notes": ["The gradients are for atoms at rest. Vzz is the tensor's principal value of largest size. A coupling is the size of eQVzz/h, for the isotope's tabulated quadrupole moment Q (Stone, IAEA, INDC(NDS)-0833, 2021, and for Bi arXiv:2503.19488). The gradients are calculated with harder PAW data than usual, which can change the gradients at elements other than Bi by about a tenth.", "Spin–orbit coupling is left out, which can move the gradients at and beside Bi. In our tests it moved some heavy elements' by next to nothing, and Bi's in Bi₂Se₃ by over half."], "caution": "Some of these results are doubtful; see the notes after them.", "structure": {"cell": {"a": 4.956, "c": 9.223}, "sites": [["Ba", "2a", 0, 0, 0], ["Ag", "2c", "1/3", "2/3", 0.25], ["Bi", "2d", "1/3", "2/3", 0.75]], "relaxed_in": "r²SCAN+rVV10", "starting_structure": "a measured one from the Crystallography Open Database"}, "values": {"sites": {"Ba": {"Vzz_1e21_V_per_m2": 0.08, "asymmetry": 0.0, "isotope": "137Ba", "quadrupole_coupling_size_MHz": 0.464, "highest_NQR_line_MHz": 0.232}, "Ag": {"Vzz_1e21_V_per_m2": 15.2, "asymmetry": 0.0}, "Bi": {"Vzz_1e21_V_per_m2": -36.5, "asymmetry": 0.0, "Vzz_axis": "along c", "isotope": "209Bi", "quadrupole_coupling_size_MHz": 373, "highest_NQR_line_MHz": 62.1}}}, "ground_state": {"method": "r²SCAN+rVV10", "program": "dft", "energy_above_hull_meV_per_atom": 0, "magnetic_order": "none"}, "notes_on_the_results": {"notes": ["By Löwdin's projections, Bi's p orbital along the axis of Vzz holds 1.43 electrons, and the two across it 1.28 each on average. These counts move charge from anions to cations, so they compare only between sites with like neighbours, and to about 0.03 electron. So small an imbalance says little about the gradient.", "At Ba and Ag, a coarser mesh of k-points may change the gradient by up to a quarter, or by 0.04 × 10²¹ V/m² where it is small.", "The remaining notes are on the crystal's structure and ground state.", "The ground state's bands, in r²SCAN+rVV10, touch or overlap only slightly, and that functional can close a real gap."]}, "run_times": {"this_property": ["r²SCAN+rVV10 single point with electric field gradients (6 atoms, 2,601 k-points, 800 eV cutoff): 37 s on 16 vCPUs (AMD EPYC).", "r²SCAN+rVV10 single point with electric field gradients (6 atoms, 1,183 k-points, 800 eV cutoff): 28 s on 4 vCPUs (AMD EPYC).", "r²SCAN+rVV10 single point (6 atoms, 600 k-points): 21 s on 4 vCPUs (Intel Xeon).", "Together these used 13 vCPU-minutes."]}}